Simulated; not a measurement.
{"formula": "C14H12BrNO2", "space_group": "Pc", "property": "Bader charges", "method": {"name": "r²SCAN+rVV10, with Bader's analysis of the density", "program": "our DFT code", "known_error": "In our tests on over 100 crystals, our DFT code's and VASP's mean charges of an element differed by 0.01 e in the median, and by about 0.3 e at most, in perchlorates, where our DFT code's match a calculation with all the electrons."}, "notes": ["Sites are numbered by element in the order of the structure's list, and are given only where an element's atoms differ by 0.05 e or more.", "A Bader charge is not an oxidation state: in a salt it's usually smaller, and in an alloy it also counts how the atoms share the space.", "Our own script averages the atoms' charges, and gives any maximum of the density on a bond between two like atoms of a non-metal or metalloid to those atoms.", "The remaining notes are on the crystal's structure and ground state.", "In a crystal of molecules, the gap in r²SCAN+rVV10 was typically 35 to 45% narrower than by G₀W₀ in our tests."], "structure": {"cell": {"a": 12.549, "b": 4.339, "c": 11.818, "beta": 113.32}, "sites": [["C", "2a", 0, 0.018, 0], ["C", "2a", 0.0054, 0.1415, 0.8927], ["C", "2a", 0.1576, 0.3159, 0.5454], ["C", "2a", 0.2423, 0.4708, 0.123], ["C", "2a", 0.2421, 0.3726, 0.237], ["C", "2a", 0.3279, 0.3611, 0.0853], ["C", "2a", 0.3278, 0.1703, 0.31], ["C", "2a", 0.4139, 0.1641, 0.1595], ["C", "2a", 0.4137, 0.0678, 0.2726], ["C", "2a", 0.5903, 0.0967, 0.6954], ["C", "2a", 0.828, 0.3185, 0.9608], ["C", "2a", 0.8323, 0.4421, 0.8545], ["C", "2a", 0.9102, 0.1115, 0.0344], ["C", "2a", 0.9225, 0.3508, 0.8218], ["H", "2a", 0.0751, 0.0794, 0.8649], ["H", "2a", 0.1109, 0.378, 0.7094], ["H", "2a", 0.1625, 0.2663, 0.4571], ["H", "2a", 0.3283, 0.4354, -0.0021], ["H", "2a", 0.3279, 0.0917, 0.3971], ["H", "2a", 0.4789, 0.0896, 0.8318], ["H", "2a", 0.5634, 0.3288, 0.7095], ["H", "2a", 0.6318, -0.0167, 0.785], ["H", "2a", 0.6512, 0.11, 0.651], ["H", "2a", 0.7685, 0.392, 0.2993], ["H", "2a", 0.9055, 0.0172, 0.1171], ["H", "2a", 0.9285, 0.4502, 0.7403], ["O", "2a", 0.1601, 0.4723, 0.2747], ["O", "2a", 0.4947, 0.0783, 0.1152], ["N", "2a", 0.0797, 0.1937, 0.5776], ["Br", "2a", 0.7042, 0.4371, 0.0063]], "relaxed_in": "r²SCAN+rVV10", "starting_structure": "a measured one from the Crystallography Open Database"}, "values": {"mean_charges_e": {"C": 0.18, "H": 0.11, "O": -1.19, "N": -1.32, "Br": -0.1}, "charges_of_unlike_sites_e": {"C1": 0.44, "C2": -0.03, "C3": 0.67, "C4": 0.01, "C5": 0.59, "C6": -0.02, "C7": -0.01, "C8": 0.51, "C9": -0.03, "C10": 0.46, "C11": -0.13, "C12": 0.01, "C13": 0.02, "C14": -0.03, "H1": 0.07, "H2": 0.63, "H3": 0.09, "H4": 0.08, "H5": 0.07, "H6": 0.08, "H7": 0.04, "H8": 0.03, "H9": 0.05, "H10": 0.07, "H11": 0.08, "H12": 0.06, "O1": -1.22, "O2": -1.17}, "mean_basin_volumes_Å3": {"C": 9.9, "H": 6.0, "O": 15.8, "N": 14.2, "Br": 36.4}}, "ground_state": {"method": "r²SCAN+rVV10", "program": "our DFT code", "energy_above_hull_meV_per_atom": 265, "magnetic_order": "none"}, "notes_on_the_results": {"notes": ["The remaining notes are on the crystal's structure and ground state.", "Its volume ends 7% smaller than in the measured structure from which it began. The calculation leaves out thermal and zero-point expansion."]}, "run_times": {"this_property": ["Our DFT code, r²SCAN+rVV10 single point with Bader charges (60 atoms, 72 k-points): 31 s on 16 vCPUs (AMD EPYC)."]}}